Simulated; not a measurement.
{"layers_of": "EtCp", "formula": "C7H9", "series": "Only the coverage changes.", "abbreviations": {"EtCp": "ethylcyclopentadienyl, C7H9"}, "face": "Ru(0001)", "about": "Part of a network of reactions for the thermal atomic layer deposition of Ru on itself. The slab was cut from the crystal at rev-vdW-DF2's lattice (a = 2.711, c = 4.276 Å), and is 6.4 Å thick, with its lowest 50% of atoms held. In rev-vdW-DF2's tests of this slab with Cl, CO and an adatom, a finer k-mesh than the energies' moved an energy of adsorption by up to 0.01 eV (0.5%), a wider cell (where the site was the same) by 0.01 eV (0.6%), and more held layers by 0.07 eV (3.3%), where the percentages are of those energies' mean size.", "method": "Plane-wave PAW DFT in our DFT code. rev-vdW-DF2 made the structures and vibrations, from starts that learned potentials proposed, and r²SCAN+rVV10, optB88-vdW and RPBE are single points on those structures. optB88-vdW is close kin to rev-vdW-DF2, so their agreement shows little. RPBE has no dispersion, so it binds large fragments too weakly, to the slab and to each other. A star marks what is adsorbed. Energies are electronic, with no zero-point energy unless they say so. PET-MAD ran with D3 dispersion. The slab is Ru64, with its lowest 32 atoms held, in a cell of 1.02 nm² by 27.5 Å, with a dipole correction. Its k-mesh is 2×2 shifted for structures and 3×3 shifted for energies, which are extrapolated from a Gaussian smearing of 0.2 eV. Each energy had a search for lower electronic states. rev-vdW-DF2's also tested for a magnet, and the other methods have spin only where it found one. Each layer is the lowest that was found with every copy whole and touching the slab, and with no atom of the slab over about 1.8 Å from its site. It has to repeat with the cell, so an order that doesn't fit is missed. Copies may not come within bonding distance, of about 1.25 single bonds, except by metal, Si or B atoms, or as bare P. Nothing here tests a layer against breaking up, or against a compound of the film. The cell holds only a few copies, and some counts can't pack evenly in it. So where the binding jumps, and by how much, depends on the cell as well as on the ligand. ", "known_errors": ["Against 9 binding energies of H, O and small molecules on Ru, Rh and Ir, derived from measurements, the mean absolute error was 0.33 eV (29% of the mean size) in rev-vdW-DF2, 0.49 (43%) in r²SCAN+rVV10, 0.33 (29%) in optB88-vdW and 0.29 (25%) in RPBE. In rev-vdW-DF2, all of them were too strong. RPBE's error is mostly that of NH₃ and two alkanes, which it binds too weakly or not at all. In rev-vdW-DF2, 7 differences between them of over 0.2 eV (0.61 on average) were 25% off, and 100% had the right sign. So rev-vdW-DF2 missed our pass mark (0.2 eV and 25%, with differences under 50% off and 85% right in sign). Trends between faces are barely tested. No measured case had a halogen, a precursor or a large ligand, or was on Mo or a compound.", "Against the 7 densest layers seen in vacuum on Ru and Rh, the mean absolute error was 0.10 of a layer (17% of the mean size) in rev-vdW-DF2, 0.14 (23%) in r²SCAN+rVV10, 0.10 (17%) in optB88-vdW and 0.08 (14%) in RPBE. Ours end where one more molecule binds by under 30 kT, partly at assumed temperatures, and Cl's and Br's were 56% and 31% too dense in rev-vdW-DF2, though slow sticking may limit the measured ones. Against 2 measured falls of binding with coverage on Ru, the mean absolute error was 0.18 eV (41% of the mean size) in rev-vdW-DF2, 0.15 (34%) in r²SCAN+rVV10, 0.18 (40%) in optB88-vdW and 0.07 (16%) in RPBE. So rev-vdW-DF2 met our pass mark (20% in the layers, and 0.2 eV and 50% in the falls). No measured case was of a large ligand, or on Mo or a compound.", "For 42 random fragments and faces, a search twice as long from another seed differed by 0.010 eV a copy on average over 216 counts (4% of their mean change with coverage), and 0.24 at worst, where no atom of the slab had moved by over 0.8 Å. Where one had, it was 0.037 eV a copy on average over 69 counts (11% of their mean change with coverage), and 0.23 at worst.", "In 54 random cases with no spin in the narrower cells, VASP's r²SCAN+rVV10 gave the changes in a copy's mean energy with coverage within 0.011 eV of this program's on average (2.4% of their mean size), and 0.05 eV at worst."], "search": "At each count the learned potential PET-MAD began 80 to 96 relaxations, of ordered and random arrangements and of changes to the lowest. Another learned potential also ranked the lowest, with short anneals. DFT relaxed up to 5 of each count, and a lower one may exist.", "reaction": "7 CH4(g) → (EtCp)* + 9.5 H2(g)", "how_to_read": "A further copy's energy is the mean for those added since the row before. Structures have z from the clean slab's highest atom, and leave out H. Distances between copies leave out H.", "clean_face_in_rev-vdW-DF2": {"sides_Å": [[10.84, 0.0], [-5.42, 9.39]], "repeats_of_its_smallest_cell": 16, "work_function_eV": 5.3, "highest_atoms_Å": "Ru 0.01 1.56 -2.06; Ru -1.35 3.91 -2.06; Ru -2.70 6.26 -2.06; Ru -4.06 8.60 -2.06; Ru 2.72 1.56 -2.06; Ru 1.36 3.91 -2.06; Ru 0.01 6.26 -2.06; Ru -1.35 8.60 -2.06; Ru 5.43 1.56 -2.06; Ru 4.07 3.91 -2.06; Ru 2.72 6.26 -2.06; Ru 1.36 8.60 -2.06; Ru 8.14 1.56 -2.06; Ru 6.78 3.91 -2.06; Ru 5.43 6.26 -2.06; Ru 4.07 8.60 -2.06; Ru 1.36 0.78 0.00; Ru 0.00 3.13 0.00; Ru -1.35 5.48 0.00; Ru -2.71 7.82 0.00; Ru 4.07 0.78 0.00; Ru 2.71 3.13 0.00; Ru 1.36 5.48 0.00; Ru 0.00 7.82 0.00; Ru 6.78 0.78 0.00; Ru 5.42 3.13 0.00; Ru 4.07 5.48 0.00; Ru 2.71 7.82 0.00; Ru 9.49 0.78 0.00; Ru 8.13 3.13 0.00; Ru 6.78 5.48 0.00; Ru 5.42 7.82 0.00"}, "layers": [{"copies": 1, "per_nm²": 1.0, "each_further_copy_eV": {"rev-vdW-DF2": 4.53, "r²SCAN+rVV10": 5.09, "optB88-vdW": 4.66, "RPBE": 7.29, "range": "2.76 eV, 51% of their mean size (0.56 eV without RPBE)", "signs": "agree"}, "in_rev-vdW-DF2": {"copies_by_their_bonds": {"C to 1 Ru (×4); H to 1 Ru": 1}, "bonds_to_the_slab_Å": {"C–Ru": "2.16 to 2.34", "H–Ru": "1.93"}, "mean_bader_charge_e": -0.31, "work_function_eV": 4.12, "largest_move_of_a_slab_atom_Å": 0.08, "structure_Å": "C 2.19 11.51 3.29; C 1.87 10.15 2.69; C 3.04 9.35 2.21; C 3.02 7.89 2.14; C 4.42 7.44 2.16; C 5.28 8.59 2.19; C 4.41 9.79 2.20"}}, {"copies": 2, "per_nm²": 2.0, "each_further_copy_eV": {"rev-vdW-DF2": 4.92, "r²SCAN+rVV10": 5.64, "optB88-vdW": 4.95, "RPBE": 7.45, "range": "2.53 eV, 44% of their mean size (0.72 eV without RPBE)", "signs": "agree"}, "mean_of_all_copies_eV": {"rev-vdW-DF2": 4.73, "r²SCAN+rVV10": 5.37, "optB88-vdW": 4.8, "RPBE": 7.37}, "in_rev-vdW-DF2": {"copies_by_their_bonds": {"C to 1 Ru (×5)": 2}, "bonds_to_the_slab_Å": {"C–Ru": "2.15 to 2.33"}, "to_the_nearest_other_copy_Å": "3.99", "mean_bader_charge_e": -0.46, "work_function_eV": 3.84, "largest_move_of_a_slab_atom_Å": 0.09, "structure_Å": "C 2.70 7.49 4.55; C 2.70 7.10 3.06; C 2.71 8.31 2.14; C 1.54 9.22 2.13; C 1.98 10.59 2.16; C 3.46 10.58 2.16; C 3.88 9.21 2.13; C -2.72 8.36 4.51; C -2.72 8.70 3.02; C -2.72 7.47 2.13; C -1.54 6.58 2.13; C -1.96 5.20 2.19; C -3.44 5.19 2.20; C -3.89 6.56 2.14"}}, {"copies": 3, "per_nm²": 2.9, "each_further_copy_eV": {"rev-vdW-DF2": 5.35, "r²SCAN+rVV10": 5.94, "optB88-vdW": 5.43, "RPBE": 8.79, "range": "3.44 eV, 54% of their mean size (0.59 eV without RPBE)", "signs": "agree"}, "mean_of_all_copies_eV": {"rev-vdW-DF2": 4.93, "r²SCAN+rVV10": 5.56, "optB88-vdW": 5.01, "RPBE": 7.84}, "in_rev-vdW-DF2": {"copies_by_their_bonds": {"C to 1 Ru (×5)": 3}, "bonds_to_the_slab_Å": {"C–Ru": "2.13 to 2.39"}, "to_the_nearest_other_copy_Å": "3.18 to 3.37", "mean_bader_charge_e": -0.51, "work_function_eV": 3.42, "largest_move_of_a_slab_atom_Å": 0.1, "structure_Å": "C 7.59 5.11 4.56; C 7.92 5.25 3.07; C 6.73 4.96 2.18; C 5.59 5.85 2.07; C 4.34 5.09 2.10; C 4.74 3.66 2.15; C 6.17 3.58 2.16; C 1.19 5.96 4.24; C 0.80 5.99 2.75; C 0.88 7.36 2.16; C 2.13 8.13 2.11; C 1.73 9.56 2.16; C 0.29 9.63 2.14; C -0.23 8.27 2.18; C 1.35 -0.30 4.53; C 1.82 -0.26 3.07; C 0.97 0.64 2.21; C 1.30 2.04 2.08; C 0.09 2.85 2.08; C -1.03 1.91 2.11; C -0.51 0.56 2.17"}}, {"copies": 4, "per_nm²": 3.9, "each_further_copy_eV": {"rev-vdW-DF2": 7.72, "r²SCAN+rVV10": 8.44, "optB88-vdW": 7.63, "RPBE": 10.52, "range": "2.89 eV, 34% of their mean size (0.81 eV without RPBE)", "signs": "agree"}, "mean_of_all_copies_eV": {"rev-vdW-DF2": 5.63, "r²SCAN+rVV10": 6.28, "optB88-vdW": 5.67, "RPBE": 8.51}, "in_rev-vdW-DF2": {"copies_by_their_bonds": {"C to 1 Ru (×5)": 2, "C to 1 Ru; C to 2 Ru; H to 1 Ru": 1, "C to 1 Ru (×2); C to 3 Ru; H to 1 Ru": 1}, "bonds_to_the_slab_Å": {"C–Ru": "2.14 to 2.49", "H–Ru": "1.86 to 1.97"}, "to_the_nearest_other_copy_Å": "3.06 to 3.18", "mean_bader_charge_e": -0.47, "work_function_eV": 3.52, "largest_move_of_a_slab_atom_Å": 0.18, "structure_Å": "C 4.76 5.81 4.80; C 4.78 6.57 3.45; C 4.93 5.58 2.30; C 4.07 4.43 2.15; C 4.91 3.22 2.05; C 6.28 3.65 1.97; C 6.32 5.12 2.07; C 9.16 0.83 5.90; C 8.78 1.83 4.80; C 8.20 1.13 3.60; C 6.84 0.98 3.37; C 6.63 0.11 2.26; C 7.94 -0.37 1.84; C 8.91 0.34 2.65; C 1.92 1.64 5.40; C 2.91 1.76 4.24; C 2.61 0.75 3.16; C 1.40 0.70 2.36; C 1.29 -0.65 1.82; C 2.52 -1.35 2.19; C 3.28 -0.45 3.02; C 0.93 5.55 4.71; C 1.46 6.11 3.37; C 0.79 5.44 2.18; C 0.81 3.96 2.05; C -0.54 3.45 2.08; C -1.44 4.60 2.11; C -0.64 5.80 2.10"}}], "denser_layers": "With 5 copies PET-MAD's relaxations left no such layer: two copies came within bonding distance (62 starts); a copy rose out of contact with the slab (2 starts). DFT didn't try that count. So the last row is where the search ended, and a real layer may saturate before or after it.", "whether_the_methods_agree_on_further_copies": {"margin_eV": 0.05, "on_each_member's_sign": {"agree": 4, "disagree": 0}, "on_each_pair's_order": {"agree": 6, "disagree": 0}}, "run_times": ["a search for a fragment's layers with the learned potential PET-MAD (144 atoms): 2,375 s on 16 vCPUs (AMD EPYC).", "anneals by molecular dynamics, and relaxations with a learned potential, and not DFT, 4 runs (80 to 128 atoms): 92 to 106 s each on one shared H100.", "relaxations with a learned potential, and not DFT, 4 runs (80 to 128 atoms): 2 to 3 s each on one shared H100.", "rev-vdW-DF2 relaxation of a slab in our DFT code, 19 runs (64 to 128 atoms): 29 to 482 s each on 16 vCPUs (AMD EPYC).", "rev-vdW-DF2 single point on a slab in our DFT code, with a search for lower electronic states, 6 runs (64 to 128 atoms): 17 to 470 s each on 16 vCPUs (AMD EPYC).", "r²SCAN+rVV10 single point on a slab in our DFT code, with a search for lower electronic states, 5 runs (64 to 128 atoms): 185 to 271 s each on 16 vCPUs (AMD EPYC).", "optB88-vdW single point on a slab in our DFT code, with a search for lower electronic states, 5 runs (64 to 128 atoms): 38 to 119 s each on 16 vCPUs (AMD EPYC).", "RPBE single point on a slab in our DFT code, with a search for lower electronic states, 5 runs (64 to 128 atoms): 31 to 84 s each on 16 vCPUs (AMD EPYC)."]}